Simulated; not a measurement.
{"formula": "K3NaCr2O8", "space_group": "P-3m1", "property": "refractive index and optical absorption", "method": {"name": "r²SCAN by independent particles, moved to HSE06's gap, without excitons, local fields, phonons or spin–orbit coupling", "program": "dft", "known_error": "In our tests on 54 crystals with direct gaps over 1.2 eV, it missed the refractive index measured below the gap by 3% on average, while Abbe numbers were about a quarter too high, and absorption near the edge was often only half the measured."}, "notes": ["The chromate ion also absorbs light below this gap, by an excitation within the ion, so the gap is no edge of absorption. The onsets and the Abbe number are then too high, and the index too low.", "The onsets share the error of HSE06's gap. We have no test on chromates, and in our tests on 35 oxides of other early transition metals with wide gaps, HSE06 lay 1.0 eV above the measured edge of absorption on average.", "The remaining notes are on the crystal's structure and ground state.", "In a chromate or an alkali metal's vanadate, the gap in r²SCAN can be too wide, as four were by 15 to 23% in our tests."], "values": {"refractive_index_at_long_wavelengths": 1.85, "electronic_permittivity": 3.41, "refractive_index_at_589_nm": 1.9, "refractive_index_at_589_nm_by_polarisation": {"across c": 1.89, "along c": 1.94}, "birefringence_at_long_wavelengths": 0.043, "birefringence_at_589_nm": 0.047, "abbe_number": 20, "onset_of_direct_absorption_at_1_per_μm_eV": 4.58, "onset_above_band_gap_eV": 0.09, "onset_of_direct_absorption_at_10_per_μm_eV": 4.65, "direct_absorption_at_589_nm_per_μm": 0, "efficiency_of_an_ideal_solar_cell_0.5_μm_thick_by_direct_absorption_percent": 0.0}, "measured": ["Measured: refractive index 1.7278 (hexagonal, at 589 nm, in the basal plane).", "Measured: refractive index 1.7361 (hexagonal, at 589 nm, along c).", "Measured: refractive index 1.728 (at 589 nm, middle principal value)."], "structure": {"cell": {"a": 5.814, "c": 7.478}, "sites": [["K", "1a", 0, 0, 0], ["K", "2d", "1/3", "2/3", 0.3386], ["Na", "1b", 0, 0, 0.5], ["Cr", "2d", "1/3", "2/3", 0.7762], ["O", "2d", "1/3", "2/3", 0.9928], ["O", "6i", 0.1802, 0.8198, 0.6983]], "relaxed_in": "r²SCAN", "starting_structure": "a measured one from the Crystallography Open Database"}, "ground_state": {"method": "r²SCAN", "program": "dft", "energy_above_hull_meV_per_atom": 0, "magnetic_order": "none"}, "notes_on_the_results": {"notes": ["Every transition is moved up by 1.18 eV, which makes the least direct gap 4.51 eV, as in HSE06. The band gap in HSE06 is 4.49 eV, and without phonons nothing is absorbed between the two.", "The transition across r²SCAN's least direct gap, at M, is forbidden or nearly so: its Kane energy 2|p|²/m is under 0.01 eV. The first transition at that point whose mean Kane energy is 1 eV or more lies 2.25 eV higher.", "The polarisations' onsets lie close together: their spread, from where one reaches 1 per μm to where all do, is 0.04 eV.", "Up to 12 eV, the mean ε₂, smoothed, has 5 peaks, of which the lowest in energy and the most prominent are 7.7 at 4.8 eV, 5.3 at 6.8 eV, 6.2 at 8.0 eV and 3.4 at 9.9 eV."]}, "run_times": {"this_property": ["HSE06 single point with band energies (14 atoms, 36 k-points, bands at 3 k-points): 18 s on 16 vCPUs (AMD EPYC).", "r²SCAN single point with independent-particle optics, 2 runs (14 atoms, 100 k-points): 13 s (1 k-point for the optics, 34 empty bands) and 5.9 min (56 empty bands) on 4 vCPUs (AMD EPYC).", "Together these used 29 vCPU-minutes."]}}